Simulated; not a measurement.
{"formula": "CaAg2O4", "space_group": "I4_1/a", "property": "point defect", "of": {"defect": "N on O's site"}, "method": {"name": "r²SCAN supercell at one k-point, searched from several starting structures in PBEsol, corrected for its size, and set against HSE06's band edges", "program": "VASP 6.6.1, with our DFT code for the band edges and the permittivity, and pydefect 0.10.1 for the correction", "known_error": "Twenty-four acceptors' levels were 0.26 eV from measured ones on average, and mostly too deep; formation energies were 0.5 eV off for Schottky and Frenkel pairs, nearly all in halides, and a like calculation of neutral oxygen vacancies was 0.8 eV off."}, "notes": ["Charges from +3 to −1 were calculated, in a supercell of 70 atoms whose images lie 10.1 Å apart. There, at one mean-value k-point, away from Γ, VASP relaxed 17 defect structures with PBEsol, and then, with r²SCAN, the best at each charge that the defect held. A relaxation stops, often at its first step in the second functional, once it is predicted to gain under 4 meV more in the first or 8 meV in the second, and that gain is counted. One that runs out of steps may have up to 50 meV left. The size correction (after Kumagai and Oba) uses a static permittivity of 10.5 to 13.5 by axis.", "The remaining notes are on the crystal's structure and ground state.", "In our tests on oxides and fluorides of Cu or Ag that is beyond divalent, the gap in r²SCAN was typically 45 to 65% narrower than HSE06's, which may itself be too wide."], "caution": "Some of these results are doubtful; see the notes after them.", "structure": {"origin_choice": 2, "cell": {"a": 5.939, "c": 10.056}, "sites": [["Ag", "8c", 0, 0, 0], ["Ca", "4b", 0, 0.25, 0.625], ["O", "16f", 0.1488, 0.0456, 0.8233]], "relaxed_in": "r²SCAN", "starting_structure": "a calculated one from the Materials Project"}, "values": {"host_band_gap_eV": 2.48, "stable_charges": [2, 1, 0], "transition_levels": [{"charges": "+2/+1", "above_valence_band_eV": 0.96, "below_conduction_band_eV": 1.52}, {"charges": "+1/0", "above_valence_band_eV": 1.17, "below_conduction_band_eV": 1.31}], "formation_energy_with_fermi_level_at_valence_band_top_eV": {"+2": 2.18, "+1": 3.14, "0": 4.31, "-1": 6.83}, "formation_energy_with_fermi_level_in_mid_gap_eV": 4.31, "growth_for_these_energies": {"chemical_potentials_from_elements_at_0_K_eV": {"N": -1.03, "O": -0.4}, "in_equilibrium_with": ["N₂ gas at 1000 K and 1 bar", "solid CaAgO₂ (structure by analogy)", "solid Ag₃O from the Materials Project"]}, "unpaired_electrons": {"+2": 1, "+1": 0, "0": 1}}, "ground_state": {"method": "r²SCAN", "program": "our DFT code", "energy_above_hull_meV_per_atom": 0, "magnetic_order": "none"}, "notes_on_the_results": {"notes": ["Aligned by the mean electrostatic potential, HSE06's valence-band top lies 0.92 eV below r²SCAN's, and its conduction-band bottom 0.26 eV above r²SCAN's, whose gap is 1.30 eV with the supercell's settings. Unless it is said below, a deep level stays put while those edges move, so its depth changes by that edge's shift.", "No negative state was found to be stable in the gap (though the crossing (0/−1) lies only 0.04 eV inside the conduction band).", "At a charge of 0, with one unpaired electron and 81% of the atoms' spin on one N, it has 2 Ag at 1.96 Å and 2 Ca at 2.63 Å, where O had 2 Ag at 2.00 Å and 2 Ca at 2.47 to 2.50 Å. At a charge of +1, it has 1 O at 1.30 Å, 2 Ag at 1.99 to 2.17 Å and 1 Ca at 2.47 Å, where O had 2 Ag at 2.00 Å and 2 Ca at 2.47 to 2.50 Å (of which 1 Ca is now 3.06 Å away), and lies 0.4 Å off the site, and one O atom has moved 1.4 Å towards the defect's site. At a charge of +2, with one unpaired electron and 53% of the atoms' spin on one N, it has 1 O at 1.29 Å, 1 Ag at 1.99 Å and 1 Ca at 2.60 Å, where O had 2 Ag at 2.00 Å and 2 Ca at 2.47 to 2.50 Å (of which 1 Ag is now 2.59 Å away and 1 Ca is now 2.79 Å away), and lies 0.6 Å off the site, and one O atom has moved 0.9 Å towards the defect's site.", "By these energies the crystal can't form from O₂ at 1000 K and 1 bar (−1.10 eV for O), so the growth that needs the least of that gas is taken, whether or not it is the best.", "Not every starting structure settled in the search for a distortion that traps a hole at a charge of −1, so a lower state at a charge of 0 may have been missed.", "With the Fermi level at the valence-band top, the formation energy is 3.92 eV at a charge of +3. By these runs that charge is never stable, and in a larger cell the defect may not keep it.", "The charge +1 is stable by only 0.11 eV, which is within this method's error, so it may not be stable at all. Only the nearest neighbours are listed, so longer bonds may be left out. HSE06 often makes so wide a gap too narrow, by a few tenths of an eV or, in the widest, by over 2 eV, so levels may lie further from one edge or both than is given, and one just inside the true gap may be missed. The edges' error also passes into the formation energies of charged states, and of those with a shallow or localised carrier.", "The remaining notes are on the crystal's structure and ground state.", "Learned potentials relaxed some other structures of this formula and put them higher, and DFT didn't calculate them, so one may still be lower."]}, "run_times": {"this_property": ["Our DFT code, r²SCAN single point (14 atoms, 4×4×4 k-mesh): 6 s on 4 vCPUs (Intel Xeon Platinum 8488C).", "Our DFT code, HSE06 single point with band energies (14 atoms, 5×5×5 k-mesh, bands at 2 k-points): 89 s on 16 vCPUs (Intel Xeon).", "Our DFT code, r²SCAN single point with band energies (14 atoms, 5×5×5 k-mesh, bands at 4 k-points): 15 s on 4 vCPUs (Intel Xeon).", "Our DFT code, r²SCAN DFPT Γ-point phonons, permittivity and Born charges with their ground state (14 atoms, 128 k-points, further k-points of its own for the field's response): 41 s on 16 vCPUs (AMD EPYC).", "pydefect, finite-size charge corrections, 26 runs: 2 to 3 s each on 4 vCPUs (AMD EPYC), summing to 65 s.", "Its runs, timed or not, include those on the perfect crystal, and any on an element, but not those behind its hull of competing phases."]}}